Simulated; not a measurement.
{"formula": "PrPS", "space_group": "Pnma", "property": "orbital make-up of the electronic states", "method": {"name": "r²SCAN, with Löwdin's projections of the states", "program": "our DFT code", "known_error": "In our tests on 61 crystals, our DFT code and VASP agreed within 0.05 eV on a centre and 1 point on a share nine times in ten, but another choice of orbitals often changes a share by 10 to 60% of itself, and typically moves a centre by 0.1 eV, or by 0.3 for an early metal's d and 0.7 for a metal's p."}, "notes": ["Our DFT code projects the states on free atoms' orbitals, made orthogonal by Löwdin's method, and our own script averages over energy, so counts and shares are approximate.", "A shell's centre is the mean energy of the middle 80% of its filled states, over all its element's atoms, and its marks are the means around their 10% and 90% points. Its count includes its share of the bonds, so a formally empty shell has one too.", "Energies are from the valence-band top, and states are counted down to −17 eV. A shell may have gaps between its marks, so its centre is a mean and needn't be a level. Weight in a distant band can pull a mark far out, and the centre too.", "The shares of the highest filled and the lowest empty state are means over any states that are degenerate with them. Those within 0.3 eV can differ, since a flatter band nearby can outweigh that state.", "The rest of the states lies in shells that aren't named, such as most elements' outer s, or in no orbital, as between the atoms. Most metals' empty p shells aren't projected on, so their neighbours' counts and shares take in part of that weight.", "The d shell of Pr is wide enough to take in part of the neighbours' states, so its weight in the filled states can be too high.", "The remaining notes are on the crystal's structure and ground state.", "Pr is calculated as trivalent, with its 4f electrons held in the core, so their moment and levels are left out. Its PAW file is pslibrary's, regenerated with an added f projector that was set by agreement with VASP."], "caution": "The crystal's structure or ground state is in some doubt; see the notes after the results.", "structure": {"cell": {"a": 5.638, "b": 5.562, "c": 17.316}, "sites": [["Pr", "4c", 0.0175, 0.25, 0.1372], ["Pr", "4c", 0.4828, 0.25, 0.8517], ["P", "8d", 0.1926, 0.0467, 0.5028], ["S", "4c", 0.016, 0.25, 0.3105], ["S", "4c", 0.487, 0.25, 0.6822]], "relaxed_in": "r²SCAN", "starting_structure": "a calculated one from the Materials Project"}, "values": {"filled_shells": {"Pr 5d": {"electrons_per_atom": 1.9, "centre_eV": null, "lower_mark_eV": null, "upper_mark_eV": -0.9}, "P 3p": {"electrons_per_atom": 3.5, "centre_eV": null, "lower_mark_eV": null, "upper_mark_eV": -0.8}, "S 3p": {"electrons_per_atom": 4.7, "centre_eV": -2.61, "lower_mark_eV": -3.9, "upper_mark_eV": -1.4}}, "shares_within_0.3_eV_of_the_valence_band_top_percent": {"P 3p": 54, "Pr 5d": 32, "S 3p": 11, "the rest": 3}, "shares_within_0.3_eV_of_the_conduction_band_bottom_percent": {"Pr 5d": 87, "P 3p": 2, "S 3p": 2, "the rest": 9}, "shares_of_the_highest_filled_state_percent": {"P 3p": 56, "Pr 5d": 36, "S 3p": 6, "the rest": 2}, "shares_of_the_lowest_empty_state_percent": {"Pr 5d": 90, "P 3p": 1, "the rest": 9}}, "ground_state": {"method": "r²SCAN", "program": "our DFT code", "energy_above_hull_meV_per_atom": 0, "magnetic_order_without_4f_moments": "none"}, "notes_on_the_results": {"notes": ["Part of Pr 5d lies far down, among the s bands, which pull its lower mark down to −10.7 eV, and can pull its centre too, which comes out at −3.43 eV, so neither is given as a value.", "Part of P 3p lies far down, among the s bands, which pull its lower mark down to −8.0 eV, and can pull its centre too, which comes out at −3.26 eV, so neither is given as a value.", "The remaining notes are on the crystal's structure and ground state.", "Learned potentials relaxed some other structures of this formula and put them higher, and DFT didn't calculate them, so one may still be lower.", "In r²SCAN, a gap as narrow as this crystal's is often half the real one, or less."]}, "run_times": {"this_property": ["Our DFT code, r²SCAN single point with density of states (24 atoms, 90 k-points, 400-point k-mesh for the density of states): 66 s on 16 vCPUs (AMD EPYC)."]}}